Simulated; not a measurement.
{"formula": "ThSe", "space_group": "Fm-3m", "property": "phonon-limited electrical resistivity", "method": {"name": "Harmonic phonons and their coupling to the electrons by linear response in PBEsol, with spin–orbit coupling, and then the Boltzmann equation, whose result our own script scales to the converged plasma energy", "program": "dft", "known_error": "In our tests on 16 heavy metals it gave 0.6 to 1.3 times the measured resistivities, and typically 0.85 times."}, "notes": ["The mesh of phonons stands for a supercell 12 Å wide. The electrons' smearing of 0.4 eV, with which the phonons were calculated, can hide a weak charge-density wave. For the sums over the Fermi surface, the phonons and their coupling were interpolated onto a much denser mesh.", "The wire is a square one along an edge of the cubic cell, whose walls scatter every electron diffusely. Wires in other directions may differ: in our two tests on cubic metals, they gave up to 7% more in NiAl, and about twice as much in ReO₃.", "In our tests on 19 superconductors, which were without spin–orbit coupling, λ in PBEsol missed the value inferred from experiment by a factor of 1.4 on average.", "It's in PBEsol since we don't run r²SCAN's linear response with spin–orbit coupling.", "The remaining notes are on the crystal's structure and ground state.", "A real form can lie above another if it is made at high pressure or temperature. DFT can also misrank two forms, as r²SCAN puts rutile above anatase, and hcp Co above bcc."], "caution": "Some of these results are doubtful; see the notes after them.", "structure": {"cell": {"a": 5.922}, "sites": [["Th", "4a", 0, 0, 0], ["Se", "4b", 0.5, 0.5, 0.5]], "relaxed_in": "r²SCAN+rVV10", "starting_structure": "a measured one from the Crystallography Open Database"}, "values": {"resistivity_300K_microohm_cm": 14, "resistivity_rise_300K_percent_per_K": 0.34, "resistivity_77K_microohm_cm": 3.1, "resistivity_of_8nm_wire_along_best_of_three_axes_300K_microohm_cm": 24, "current_weighted_mean_free_path_300K_nm": 8.1, "drude_lifetime_300K_fs": 12, "electronic_thermal_conductivity_by_wiedemann_franz_300K_W_per_m_K": 52, "plasma_energy_eV": 5.5, "root_mean_square_fermi_speed_1e6_m_per_s": 0.64, "states_of_both_spins_at_fermi_level_per_eV_per_atom": 0.71, "electron_phonon_coupling_lambda": 0.34, "transport_electron_phonon_coupling": 0.37, "phonon_energy_below_which_half_of_the_transport_coupling_lies_meV": 7.1, "phonon_energy_below_which_half_of_the_resistivity_at_77K_lies_meV": 6.3}, "ground_state": {"method": "r²SCAN+rVV10", "program": "dft", "energy_above_hull_meV_per_atom": 7, "magnetic_order": "none"}, "notes_on_the_results": {"notes": ["A separate calculation in r²SCAN, without spin–orbit coupling, found an imaginary harmonic phonon, of 5.0i meV. So the crystal may distort, or its softest phonons may depend much on the method or the meshes, and these values may be well off.", "The values aren't for the structure given, but for the one to which it relaxes again in PBEsol without dispersion forces or spin–orbit coupling, where its volume is 2.5% smaller.", "In μΩ cm, the resistivity is 1207 times the transport coupling, λ_tr, over the square of the plasma energy in eV, times 0.99 for how fully 300 K excites the phonons, and times 0.96 for the rest: the current favours the states that scatter least, and the bands change within kT of the Fermi level. The rise with temperature and the value at 77 K are by Ziman's formula, which at 77 K lay 10 to 80% above the full Boltzmann equation in our tests.", "The mean free path isn't scaled to the converged plasma energy, and its convergence with the mesh for the Fermi surface wasn't checked. With an eighth of the points on the mesh for the Fermi surface, the resistivity comes out 1% lower, and the wire's differs by 2%. The full mesh's density of states is within 3% of the converged one. The phonons' own mesh wasn't refined. The phonons were calculated directly at none of the wavevectors that would double the primitive cell, so an instability there could be missed.", "The remaining notes are on the crystal's structure and ground state.", "The crystal lies 7 meV per atom above another structure of this formula, one from our own calculations in space group P4/nmm."]}, "run_times": {"this_property": ["PBEsol single point (2 atoms, 6×6×6 k-mesh): 4 s on 4 vCPUs (Intel Xeon).", "PBEsol relaxation, 2 runs (2 atoms): 6 s (16×16×16 k-mesh, 3 steps) and 10 s (12×12×12 k-mesh, 4 steps) on 4 vCPUs (Intel Xeon).", "PBEsol+SOC DFPT electron–phonon coupling with its ground state, Boltzmann resistivity and Eliashberg equations (2 atoms, 9×9×9 k-mesh, 3×3×3 q-mesh, 24×24×24 fine k- and q-mesh): 26 min on 16 vCPUs (Intel Xeon).", "Together these used 7.0 vCPU-hours."]}}